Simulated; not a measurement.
{"formula": "AgVO2(IO3)2", "space_group": "Pccn", "property": "relaxed structure and ground state", "method": {"name": "r²SCAN+D4", "program": "dft", "in_general": "The crystal is relaxed with density functional theory in a plane-wave PAW code, using r²SCAN+D4, with spin. That is r²SCAN, a meta-GGA functional, with the D4 correction for dispersion forces. DFT starts from a learned potential's guess (PET-MAD or PET-OMat) where that lies near the starting structure, and from the starting structure too where the guess goes far. A few collinear magnetic orders are tried wherever a moment survives, and the relaxation keeps the starting symmetry unless such an order lowers it. All this is at 0 K, for perfectly ordered crystals, without zero-point energy, spin–orbit coupling or a Hubbard U. D4 adds an attraction between pairs of atoms, whose strength goes by their elements, their numbers of neighbours and their estimated charges, and a term for triples. For many elements the pairs' strength can change abruptly with the number of neighbours, which put steps of up to 40 meV per atom in the energies of their measured crystals as we scaled the cells. Such steps turned up with Be, Na, Mg, K, Ca, Cr, Mn, Fe, Co, Ni, Rb, Sr, Tc, Ru, Pd, In, Sn, Cs, Ba, Eu, Re, Os, Tl and Pb, though seldom with some of them. Smaller ones, of up to about 7 meV per atom, also turned up with some of the other elements, most often Mo and W."}, "values": {"volume_Å3_per_atom": 13.62, "density_g_per_cm3": 5.49, "formation_energy_eV_per_atom": -0.958, "band_gap_eV": 1.48, "least_direct_gap_eV": 1.48, "magnetic_order": "none"}, "structure": {"cell": {"a": 10.683, "b": 17.376, "c": 14.086}, "sites": [["Ag", "8e", 0.2414, 0.1372, 0.2388], ["Ag", "8e", 0.247, 0.1328, 0.0159], ["V", "8e", 0.2331, 0.6056, 0.2372], ["V", "8e", 0.2375, 0.6107, 0.9932], ["I", "8e", -0.0011, 0.5103, 0.3772], ["I", "8e", 0.0073, 0.2161, 0.6234], ["I", "8e", 0.0167, 0.7085, 0.6244], ["I", "8e", 0.0423, 0.0219, 0.3757], ["O", "8e", 0.0653, 0.1174, 0.6217], ["O", "8e", 0.074, 0.1036, 0.1213], ["O", "8e", 0.1026, 0.1352, 0.8802], ["O", "8e", 0.1091, 0.117, 0.3804], ["O", "8e", 0.1051, 0.2448, 0.7252], ["O", "8e", 0.1073, 0.6628, 0.7229], ["O", "8e", 0.1066, 0.2502, 0.0265], ["O", "8e", 0.1101, 0.5276, 0.2761], ["O", "8e", 0.1158, 0.521, 0.4726], ["O", "8e", 0.1205, 0.6719, 0.5288], ["O", "8e", 0.1241, 0.6678, 0.0224], ["O", "8e", 0.1336, 0.5166, 0.978], ["O", "8e", 0.1377, 0.5098, 0.7759], ["O", "8e", 0.1393, 0.676, 0.2222], ["O", "8e", 0.243, 0.6263, 0.8748], ["O", "8e", 0.2485, 0.5667, 0.1261]], "relaxed_in": "r²SCAN+D4", "starting_structure": "a measured one from the Crystallography Open Database", "before_relaxation": {"space_group": "Pccn", "cell": {"a": 10.709, "b": 17.599, "c": 14.286}, "sites": [["Ag", "8e", 0.2408, 0.135, 0.2419], ["Ag", "8e", 0.2472, 0.1305, 0.0127], ["V", "8e", 0.2363, 0.605, 0.2347], ["V", "8e", 0.2375, 0.6113, 0.9906], ["I", "8e", 0.0036, 0.5125, 0.3763], ["I", "8e", 0.014, 0.217, 0.6242], ["I", "8e", 0.0176, 0.7065, 0.6231], ["I", "8e", 0.0403, 0.0181, 0.3755], ["O", "8e", 0.0689, 0.1196, 0.6229], ["O", "8e", 0.0716, 0.1034, 0.1226], ["O", "8e", 0.1015, 0.1341, 0.8796], ["O", "8e", 0.1036, 0.1126, 0.3793], ["O", "8e", 0.107, 0.2466, 0.7253], ["O", "8e", 0.1085, 0.6657, 0.7213], ["O", "8e", 0.1101, 0.2498, 0.0274], ["O", "8e", 0.112, 0.5272, 0.2759], ["O", "8e", 0.1161, 0.5231, 0.4722], ["O", "8e", 0.1189, 0.6729, 0.5283], ["O", "8e", 0.1263, 0.6679, 0.024], ["O", "8e", 0.1288, 0.5194, 0.9771], ["O", "8e", 0.1345, 0.5142, 0.778], ["O", "8e", 0.1404, 0.674, 0.2209], ["O", "8e", 0.242, 0.6294, 0.8755], ["O", "8e", 0.2495, 0.5663, 0.1263]]}}, "measured": ["The calculation began from the structure of COD 7024505 (Sun et al., Dalton transactions (Cambridge, England : 2003), 2010, doi:10.1039/b917907k)."], "notes_on_the_results": {"notes": ["Relaxed AgVO₂(IO₃)₂: space group Pccn, 192 atoms in the primitive cell, 13.62 Å³ per atom, 5.49 g/cm³", "Neighbours: Ag1 has 7 O at 2.47 to 2.83 Å and 1 Ag at 3.14 Å [1 more O at 3.31 Å]. Ag2 has 8 O (6 at 2.42 to 2.57 and 2 at 2.94 to 3.08 Å) and 1 Ag at 3.14 Å. V1 has 6 O (2 at 1.60 to 1.71, 3 at 1.97 to 1.99 and 1 at 2.23 Å, the nearest two 104° apart) [VO₆ octahedron, uneven bonds, angles 79 to 104°]. V2 has 6 O (2 at 1.62 to 1.69 and 4 at 1.92 to 2.23 Å, the nearest two 100° apart) [VO₆ octahedron, uneven bonds, angles 79 to 101°]. I1, I2, I3 and I4 have 3 O at 1.80 to 1.88 Å [IO₃ trigonal pyramid]. O1, O2, O3, O4, O5 and O7 have 1 I at 1.80 to 1.84 Å and 2 Ag at 2.42 to 2.67 Å. O6, O8 and O10 have 1 I at 1.86 to 1.88 Å and 1 V at 1.92 to 1.98 Å (I–O–V 137 to 148°). O9 has 1 I at 1.84 Å and 1 V at 2.23 Å (I–O–V 130°). O11 and O14 have 1 V at 1.60 to 1.62 Å. O12 has 1 I at 1.86 Å, 1 V at 1.99 Å (I–O–V 132°) and 1 Ag at 2.94 Å. O13 has 1 I at 1.82 Å, 1 V at 2.23 Å (I–O–V 140°) and 1 Ag at 2.83 Å. O15 has 2 V at 1.69 and 1.99 Å (160° apart). O16 has 2 V at 1.71 and 2.03 Å (134° apart). The shortest Ag–I distance is 3.36 Å and V–V 3.44 Å.", "DFT ends in this structure both from the starting structure and from a learned potential's guess.", "Formation energy: −0.958 eV per atom, from fcc Ag (space group Fm-3m), bcc V (space group Im-3m), solid I₂ (space group Cmce) and O₂ molecules.", "Magnetism: no moments survive from a start with parallel spins.", "Band gap (r²SCAN+D4): 1.48 eV, direct, at Γ."]}, "run_times": {"this_calculation": ["The learned potential PET-OMat, first guess at the structure, which DFT may not use (192 atoms): 44 s on 4 vCPUs (AMD EPYC).", "r²SCAN+D4 single point, 3 runs (192 atoms): from 2.7 min (4 k-points, spin-polarised) to 4.5 min (24 k-points) on 16 vCPUs, summing to 9.8 min.", "r²SCAN+D4 relaxation, 3 runs (192 atoms, 4 k-points): from 2.4 min (2 steps) to 8.8 min (12 steps) on 16 vCPUs, summing to 14 min.", "r²SCAN+D4 single point with band energies, 2 runs (192 atoms, 4 k-points): 2.6 min (bands at 5 k-points) and 12 min (bands at 20 k-points) on 16 vCPUs (Intel Xeon).", "Together these used 10 vCPU-hours."]}}